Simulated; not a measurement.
{"formula": "ScInF4", "space_group": "C2/c", "property": "point defect", "of": {"defect": "In on Sc's site"}, "method": {"name": "r²SCAN supercell at one k-point, searched from several starting structures in PBEsol, corrected for its size, and set against HSE06's band edges", "program": "VASP 6.6.1, with our DFT code for the band edges and the permittivity, and pydefect 0.10.1 for the correction"}, "notes": ["Charges from +2 to −2 were calculated, in a supercell of 60 atoms whose images lie 10.3 Å apart. There, at one mean-value k-point, away from Γ, VASP relaxed 17 defect structures with PBEsol, and then, with r²SCAN, the best at each charge that the defect held. A relaxation stops, often at its first step in the second functional, once it is predicted to gain under 4 meV more in the first or 8 meV in the second, and that gain is counted. One that runs out of steps may have up to 50 meV left. The size correction (after Kumagai and Oba) uses a static permittivity of 13 to 39 by axis.", "An electron that might trap itself beside it wasn't sought. Only the nearest neighbours are listed, so longer bonds may be left out. HSE06 often makes so wide a gap too narrow, by a few tenths of an eV or, in the widest, by over 2 eV, so levels may lie further from one edge or both than is given, and one just inside the true gap may be missed. The edges' error also passes into the formation energies of charged states, and of those with a shallow or localised carrier.", "The remaining notes are on the crystal's structure and ground state.", "The gap of a halide in r²SCAN is typically 25 to 35% too narrow, by our tests."], "caution": "Some of these results are doubtful; see the notes after them.", "values": {"host_band_gap_eV": 3.67, "stable_charges": [0], "further_charges_may_be_stable": true, "transition_levels": [], "formation_energy_with_fermi_level_at_valence_band_top_eV": {"0": -0.03}, "formation_energy_with_fermi_level_in_mid_gap_eV": -0.03, "growth_for_these_energies": {"favours_the_defect": "most", "chemical_potentials_from_elements_at_0_K_eV": {"In": 0.0, "Sc": -5.78}, "in_equilibrium_with": ["the phases into which the crystal would decompose, in its place", "elemental In", "solid InF₂ from Alexandria", "solid ScF₃ from the Materials Project"]}}, "structure": {"cell": {"a": 13.426, "b": 5.235, "c": 5.733, "beta": 106.05}, "sites": [["Sc", "4c", 0.25, 0.25, 0], ["In", "4e", 0, 0.2521, 0.25], ["F", "8f", 0.1078, 0.1024, 0.9403], ["F", "8f", 0.2084, 0.4564, 0.6865]], "relaxed_in": "r²SCAN", "starting_structure": "a calculated one from the Alexandria database"}, "ground_state": {"method": "r²SCAN", "program": "our DFT code", "energy_above_hull_meV_per_atom": 16, "magnetic_order": "none"}, "notes_on_the_results": {"notes": ["Aligned by the mean electrostatic potential, HSE06's valence-band top lies 0.20 eV below r²SCAN's, and its conduction-band bottom 0.46 eV above r²SCAN's, whose gap is 3.00 eV with the supercell's settings. Unless it is said below, a deep level stays put while those edges move, so its depth changes by that edge's shift.", "At a charge of 0, it has 6 F at 2.05 to 2.09 Å, where Sc had 6 F at 2.00 to 2.04 Å. At a charge of −2, it has 6 F at 2.50 to 2.63 Å, where Sc had 6 F at 2.00 to 2.04 Å, and 2 F atoms have moved 0.7 to 0.8 Å away from the defect's site. At a charge of +1 the defect has the localised hole. 62% of its orbital is on one In. The In's 2 bonds to F, of 2.43 Å, shorten by 0.28 Å. The angle between those two bonds opens from 80° to 90°.", "These energies put the crystal 16 meV per atom above its competing phases of other formulas, which is within the functional's error, so it is taken as level with them, which narrows the chemical potentials' range or fixes them.", "The following capture's numbers are only for information, and aren't settled, since the energy of one of its two charges isn't. At a charge of −1 the defect can capture an electron from the conduction-band bottom, which frees 2.01 eV. The atoms then move, by 5.4 amu^½ Å in mass-weighted distance, and give 1.60 eV to phonons, so the emission peaks at 0.41 eV. Of that relaxation, 0.47 eV is the correction for the cell's size, mostly for the ions' polarisation beyond it. The motion and its forces are only those within the cell. By the forces that set off that motion, the phonons' mean energy is 34 meV, and so the Huang–Rhys factor is 48. That makes the band 0.55 eV wide at half its height in the cold, and 0.72 eV at 300 K. The two states' parabolas cross 0.03 eV up, which is the classical barrier to capture without light. Any error in HSE06's gap passes into these energies. This capture is at the level (−1/−2), 1.66 eV above the valence-band top and 2.01 eV below the conduction-band bottom. That isn't among the levels above, since the state at a charge of −1 misses being stable by 0.46 eV where it comes nearest. In that state, with one unpaired electron and 56% of the atoms' spin on one In, it has 6 F at 2.26 to 2.30 Å, where Sc had 6 F at 2.00 to 2.04 Å.", "At a charge of −2, but for the move of the conduction-band bottom to HSE06's, electrons are bound hardly more deeply than in the perfect crystal, if at all, and may lie on the host. So that charge isn't counted. A hole traps itself beside it by 0.78 eV, and in the perfect crystal by 0.72 eV, so the defect hardly binds it, and the energy and levels at a charge of +1 aren't counted. Whether a charge more negative than 0 is stable isn't known, since that turns on an energy that this method can't give.", "These numbers aren't settled, and are only for information. With the Fermi level at the valence-band top, the formation energy came out at −0.81 eV at a charge of +1, 2.55 eV at −1 and 4.21 eV at −2. A localised carrier's energy is from an orbital of the distorted cell without it, and moves with its band edge from r²SCAN to HSE06. Counted from the valence-band top, the runs put the level (+1/0) at 0.78 eV and the level (0/−2) at 2.12 eV.", "F₂ is taken as no richer than at 1000 K and 1 bar, and all else is at 0 K. When neutral it costs about nothing, so it mixes freely with the host."], "on_the_method": {"known_error": "This sort of defect wasn't checked systematically, but donors' levels deeper than 0.1 eV were 0.4 eV from measured ones on average, and anion vacancies' 0.6 eV; formation energies were 0.5 eV off for Schottky and Frenkel pairs, nearly all in halides, and a like calculation of neutral oxygen vacancies was 0.8 eV off."}}, "run_times": {"this_property": ["Our DFT code, r²SCAN single point (12 atoms, 48 k-points): 6 s on 4 vCPUs (AMD EPYC).", "Our DFT code, HSE06 single point with band energies (12 atoms, 48 k-points, bands at 2 k-points): 67 s on 16 vCPUs (AMD EPYC).", "Our DFT code, r²SCAN single point with band energies (12 atoms, 100 k-points, bands at 4 k-points): 9 s on 4 vCPUs (AMD EPYC).", "Our DFT code, r²SCAN DFPT Γ-point phonons, permittivity and Born charges with their ground state (12 atoms, 75 k-points, further k-points of its own for the field's response): 51 s on 16 vCPUs (AMD EPYC).", "pydefect, finite-size charge corrections, 26 runs: 2 to 6 s each on 4 vCPUs (AMD EPYC), summing to 80 s.", "Its runs, timed or not, include those on the perfect crystal, and any on an element, but not those behind its hull of competing phases."]}}